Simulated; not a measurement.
{"formula": "Ba", "space_group": "Im-3m", "property": "relaxed structure and ground state", "method": {"name": "BEEF-vdW", "program": "VASP 6.6.1", "in_general": "The crystal is relaxed with density functional theory in VASP, a plane-wave PAW code, using BEEF-vdW, a nonlocal van der Waals functional that was trained on molecules, solids and surfaces, with spin. DFT starts from a learned potential's guess (PET-MAD or PET-OMat) where that lies near the starting structure, and from the starting structure too where the guess goes far. A few collinear magnetic orders are tried wherever a moment survives, and the relaxation keeps the starting symmetry unless such an order lowers it. All this is at 0 K, for perfectly ordered crystals, without zero-point energy, spin–orbit coupling or a Hubbard U. VASP gives the energies, forces and stresses, and our own optimiser moves the atoms and the cell, with the stress corrected for the finite cutoff."}, "structure": {"cell": {"a": 4.998}, "sites": [["Ba", "2a", 0, 0, 0]], "relaxed_in": "BEEF-vdW", "starting_structure": "a measured one from the Crystallography Open Database", "before_relaxation": {"space_group": "Im-3m", "cell": {"a": 5.025}, "sites": [["Ba", "2a", 0, 0, 0]]}}, "values": {"volume_Å3_per_atom": 62.43, "density_g_per_cm3": 3.65, "formation_energy_eV_per_atom": 0.0, "band_gap_eV": 0.0, "magnetic_order": "none"}, "measured": ["Measured at 300 K: a = 5.025 Å (Wyckoff, Crystal Structures, volume 1, 1963; COD 9008529). The relaxed volume is 1.6% smaller."], "notes_on_the_results": {"notes": ["Relaxed Ba: space group Im-3m, 1 atom in the primitive cell, 62.43 Å³ per atom, 3.65 g/cm³", "Neighbours: Ba has 14 Ba (8 at 4.33 and 6 at 5.00 Å).", "Formation energy: 0.000 eV per atom, from bcc Ba (space group Im-3m).", "Magnetism: no moments survive from a start with parallel spins.", "Band gap (BEEF-vdW): none, so it is a metal. The density of states at the Fermi level, averaged over about 0.1 eV, is 1.24 per eV per atom."]}, "run_times": {"this_calculation": ["VASP, BEEF-vdW single point (1 atom, 4×4×4 k-mesh, spin-polarised, light settings): 37 s on 16 vCPUs (AMD EPYC).", "The learned potential PET-OMat, finite-difference Hessian to precondition DFT's relaxation, 2 runs (1 atom): 9 to 10 s each on 4 vCPUs (AMD EPYC).", "VASP, BEEF-vdW relaxation, 2 runs (1 atom): 36 s (9×9×9 k-mesh, 4 steps) and 46 s (12×12×12 k-mesh, 3 steps) on 16 vCPUs.", "VASP, BEEF-vdW single point with band energies (1 atom, 9×9×9 k-mesh, bands at 72 k-points): 19 s on 16 vCPUs (Intel Xeon).", "Together these used 38 vCPU-minutes."]}}